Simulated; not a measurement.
{"formula": "SnO2", "space_group": "P4_2/mnm", "property": "infrared spectrum", "method": {"name": "r²SCAN, from the harmonic vibrations at Γ and the Born charges", "program": "dft", "known_error": "In our tests of r²SCAN on 200 measured infrared and Raman lines of 41 crystals, half of the frequencies were within 1.6% and nine in ten within 7%, soft ones worst, but no intensity was compared with a measurement."}, "notes": ["By symmetry, the optical modes are A1g + B1g + B2g + Eg, seen in Raman spectra alone; A2u + 3Eu, seen in infrared spectra alone; and A2g + 2B1u, seen in neither.", "The lines are at their harmonic, transverse frequencies. Stability away from Γ wasn't calculated. Intensities are areas, averaged over directions and for a mole of the formula as it's written. A relative one has the largest as 100, and is null where symmetry forbids the line. Brackets give the direction of the field that is absorbed. Only the main shares of the kinetic energy are given. A line with no motion named may still stretch bonds.", "The values leave out spin–orbit coupling.", "The remaining notes are on the crystal's structure and ground state.", "The gap of an oxide of Zn, Cd, In or tetravalent Sn in r²SCAN is often half the real one."], "caution": "Some of these results are doubtful; see the notes after them.", "structure": {"cell": {"a": 4.76, "c": 3.201}, "sites": [["Sn", "2a", 0, 0, 0], ["O", "4f", 0.3059, 0.3059, 0]], "relaxed_in": "r²SCAN", "starting_structure": "a measured one from the Crystallography Open Database"}, "values": {"infrared_active_lines": 4, "strongest_line_cm-1": 598, "its_intensity_km_per_mol": 896, "total_intensity_km_per_mol": 2250, "highest_polar_longitudinal_frequency_cm-1": 743, "lines": [{"frequency_cm-1": 120, "symmetry": "B1g", "relative_intensity": null, "raman_active": true, "kinetic_energy": "O 100%"}, {"frequency_cm-1": 151, "symmetry": "B1u", "relative_intensity": null, "raman_active": false, "kinetic_energy": "Sn 92%"}, {"frequency_cm-1": 241, "symmetry": "Eu (⊥ c)", "relative_intensity": 46, "raman_active": false, "kinetic_energy": "O 74%, Sn 26%"}, {"frequency_cm-1": 284, "symmetry": "Eu (⊥ c)", "relative_intensity": 17, "raman_active": false, "kinetic_energy": "Sn 88%"}, {"frequency_cm-1": 372, "symmetry": "A2g", "relative_intensity": null, "raman_active": false, "kinetic_energy": "O 100%"}, {"frequency_cm-1": 460, "symmetry": "A2u (∥ c)", "relative_intensity": 89, "raman_active": false, "kinetic_energy": "O 79%, Sn 21%", "motion": "stretches Sn–O"}, {"frequency_cm-1": 466, "symmetry": "Eg", "relative_intensity": null, "raman_active": true, "kinetic_energy": "O 100%", "motion": "stretches Sn–O"}, {"frequency_cm-1": 563, "symmetry": "B1u", "relative_intensity": null, "raman_active": false, "kinetic_energy": "O 92%", "motion": "stretches Sn–O"}, {"frequency_cm-1": 598, "symmetry": "Eu (⊥ c)", "relative_intensity": 100, "raman_active": false, "kinetic_energy": "O 93%", "motion": "stretches Sn–O"}, {"frequency_cm-1": 625, "symmetry": "A1g", "relative_intensity": null, "raman_active": true, "kinetic_energy": "O 100%", "motion": "stretches Sn–O"}, {"frequency_cm-1": 764, "symmetry": "B2g", "relative_intensity": null, "raman_active": true, "kinetic_energy": "O 100%", "motion": "stretches Sn–O"}]}, "measured": ["The measured highest zone-centre phonon that isn't an LO mode is 781 cm⁻¹ (quoted by Casali et al., Journal of Physics: Condensed Matter, 2013).", "A measured frequency includes anharmonicity, which a harmonic one leaves out, and a mode that the measurement doesn't see can lie higher."], "ground_state": {"method": "r²SCAN", "program": "dft", "energy_above_hull_meV_per_atom": 0, "magnetic_order": "none"}, "notes_on_the_results": {"notes": ["The second strongest line, at 460 cm⁻¹, is 89% as strong as the strongest, so a small error could make them change places.", "The Born charges, as means over directions and each element's atoms, are 4.27 for Sn and −2.14 for O."]}, "run_times": {"this_property": ["r²SCAN DFPT Γ-point phonons, permittivity and Born charges with their ground state (6 atoms, 192 k-points, 768-point k-mesh for the field's response in a reduced basis): 4.8 min on 4 vCPUs (Intel Xeon)."]}}